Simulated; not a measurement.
{"formula": "RbCuHF6", "space_group": "P1", "property": "band gap", "method": {"name": "HSE06, without phonons or spin–orbit coupling", "program": "dft", "known_error": "In our tests on 44 magnetic insulators of 3d metals, HSE06 missed the measured gap, mostly an edge of absorption, by 0.7 eV on average, and was usually too wide."}, "notes": ["Whether the gap is direct is judged in the zone of the magnetic cell, which is twice as large as the crystal's primitive cell and folds its bands.", "Excitations within a partly filled d shell can absorb light far below this gap.", "The remaining notes are on the crystal's structure and ground state.", "r²SCAN can choose the wrong magnetic order, or give one to a crystal that really has none."], "caution": "The crystal's structure or ground state is in some doubt; see the notes after the results.", "values": {"band_gap_eV": 3.09, "gap_type": "direct", "least_direct_gap_eV": 3.09, "sizes_of_the_largest_moments_within_atomic_spheres_μB": {"Cu": 0.47, "F": 0.4}}, "structure": {"cell": {"a": 4.711, "b": 5.453, "c": 5.84, "alpha": 85.18, "beta": 61.02, "gamma": 86.07}, "sites": [["Rb", "1a", 0, 0, 0], ["Cu", "1a", 0.4171, 0.4602, 0.3795], ["H", "1a", 0.7199, 0.5545, 0.636], ["F", "1a", 0.0015, 0.4285, 0.6283], ["F", "1a", 0.3227, 0.7502, 0.2752], ["F", "1a", 0.3827, 0.2891, 0.1309], ["F", "1a", 0.5174, 0.183, 0.5053], ["F", "1a", 0.5225, 0.6392, 0.6479], ["F", "1a", 0.8295, 0.502, 0.1603]], "relaxed_in": "r²SCAN", "starting_structure": "a calculated one from the Alexandria database"}, "ground_state": {"method": "r²SCAN", "program": "dft", "energy_above_hull_meV_per_atom": 39, "band_gap_eV": 1.3, "magnetic_order": "antiferromagnetic"}, "notes_on_the_results": {"notes": ["The remaining notes are on the crystal's structure and ground state.", "The crystal's relaxation moved far from the starting structure."]}, "run_times": {"this_property": ["HSE06 single point with band energies (18 atoms, 36 k-points, bands at 7 k-points, spin-polarised): 81 s on 16 vCPUs (Intel Xeon)."]}}